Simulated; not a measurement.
{"formula": "PbAlTeO6", "space_group": "P-31c", "property": "optical response and colour of a metal", "method": {"name": "r²SCAN", "program": "dft", "known_error": "In our tests on 21 metals, its reflectance near 633 nm missed the measured one by 4 percentage points in the median, but by 19 to 28 in copper, TiN and AuAl₂, and in an earlier test by 38 in VN."}, "notes": ["The spectrum is that of independent particles, without local fields or spin–orbit coupling. The free electrons' damping isn't calculated, but taken as 0.1 eV. The transitions between bands are smeared by 0.1 eV, and their lifetimes, which would smooth peaks and dips, are left out.", "A reflectance is a flat surface's at normal incidence, and the colour is that of its mirror reflection in daylight. They and ε are means over polarisations. The film is free-standing and has that mean ε, and the sunlight is AM1.5G. The sphere is far smaller than the wavelength, and a value for a range is a mean over photon energy.", "The lowest plasmon is taken as the first energy at which ε₁ rises through zero with an ε₂ under 2, or under 5 if that zero is sharp. The strongest peak of energy loss can lie far higher."], "caution": "The crystal's structure or ground state is in some doubt; see the notes after the results.", "structure": {"cell": {"a": 5.094, "c": 9.899}, "sites": [["Pb", "2b", 0, 0, 0], ["Al", "2c", "1/3", "2/3", 0.25], ["Te", "2d", "2/3", "1/3", 0.25], ["O", "12i", 0.0029, 0.3745, 0.1444]], "relaxed_in": "r²SCAN", "starting_structure": "a calculated one from the Alexandria database"}, "values": {"unscreened_plasma_energy_of_free_electrons_eV": 2.74, "least_unscreened_plasma_energy_over_polarisations_eV": 2.43, "polarisation_of_plasmon_and_onset": "along c", "lowest_plasmon_eV": 1.39, "interband_onset_eV": 1.74, "width_of_clear_window_above_plasmon_eV": 0.35, "reflectance_percent": {"450 nm": 21, "550 nm": 15, "633 nm": 13, "650 nm": 13}, "permittivity_at_633_nm": {"ε1": 4.1, "ε2": 1.2}, "interband_ε2": {"0.5 eV": 0.0, "0.75 eV": 0.0, "1 eV": 0.0, "1.25 eV": 0.0, "1.5 eV": 0.02, "2 eV": 1.2, "3 eV": 3.6, "5 eV": 0.5}, "colour_CIELAB": {"L*": 46, "a*": -3, "b*": -11, "C*": 11}, "sunlight_absorbed_by_an_opaque_piece_percent": 73, "daylight_through_a_10_nm_film_percent": 81, "width_of_hyperbolic_range_eV": 0.2, "absorption_of_a_small_sphere_in_water_um2_per_um3": {"400 to 700 nm": 11, "700 to 1350 nm": 10}, "mean_interband_ε2_from_800_to_2500_nm": 0.0}, "ground_state": {"method": "r²SCAN", "program": "dft", "energy_above_hull_meV_per_atom": 43, "magnetic_order": "none"}, "notes_on_the_results": {"notes": ["The free electrons' plasma energy is 2.74 eV (2.4 across c and 3.3 along c). The plasmon is given for light polarised along c, where the crystal conducts best. With the transitions between bands, the lowest plasmon lies at 1.39 eV, where that polarisation's ε₁ rises through zero and ε₂, with the free electrons' part, is 0.40. By axis, the lowest plasmons are: 1.09 eV across c and 1.39 eV along c.", "Up to 8 eV, the mean ε₂ of the transitions between bands has local peaks of 4.0 at 2.8 eV, 2.5 at 3.7 eV and 3.5 at 5.9 eV. For light polarised along c, the ε₂ of the transitions between bands first reaches 1 at 1.74 eV. It stays under 1 from the plasmon up to 1.74 eV, which is a clear window of 0.35 eV.", "At 633 nm, depending on the polarisation, it reflects 14% across c and 10% along c, a contrast of 4 points.", "Between 0.5 and 5 eV, a small sphere of it in water absorbs with its most prominent peak at 0.84 eV, where its cross-section for each volume is 62 μm² per μm³ and ε is −3.5 + 0.98i for the polarisation that absorbs most. The sphere's plasmon needs ε₁ near −3.5 and a small ε₂.", "From 1.14 eV to 1.34 eV the crystal is hyperbolic: ε₁ is negative for one polarisation and positive for another, and in both larger in size than ε₂. The loss matters least at 1.22 eV, where ε is 1.1 + 0.32i across c and −1.9 + 0.59i along c. Its lower end is set by the positive ε₁, and just beyond it ε is 0.38 + 0.41i across c. Its upper end is set by the negative ε₁, and just beyond it ε is −0.41 + 0.43i along c.", "The remaining notes are on the crystal's structure and ground state.", "By the formula's charges, its Te has a partly filled s shell, so in the real crystal those ions may split into two valences and open a gap. In our tests BaBiO₃, SrBiO₃ and BiO₂ were metals with one Bi site, but had gaps in lower forms with two."]}, "run_times": {"this_property": ["r²SCAN single point with independent-particle optics (18 atoms, 324 k-points, 141 bands, k·p interpolation between the k-points): 95 s on 4 vCPUs (Intel Xeon)."]}}